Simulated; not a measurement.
{"subject": "Ge with C on 3.12% of the Ge sites (1.4×10²¹ cm⁻³)", "series": ["Dopants on 3.12% of the Ge sites of Ge (1.4×10²¹ cm⁻³)", "C in Ge"], "host": {"name": "Ge", "space_group": "Fd-3m", "conventional_vectors_ang": {"a": [5.676, 0.0, 0.0], "b": [0.0, 5.676, 0.0], "c": [0.0, 0.0, 5.676]}, "about": "Its lattice was relaxed beforehand in our DFT code, with r²SCAN. Its conduction edge is taken at L, whose valleys hold nearly all of its electrons, though at this lattice most of these methods put the valley at Γ a little lower.", "conduction_edge_at": "L", "valence_edge_at": "Γ"}, "cell": {"about": "One neutral dopant in a periodic cell with the undoped lattice, so the dopants form an ordered array, all of them substitutional, with no pairs, clusters or compensating defects. It doesn't show whether so much can be dissolved, or how much of it would be active in a real sample. In particular, one neutral dopant can't form a negative DX centre by taking another's electron.", "formula": "Ge31C", "nearest_dopants_apart_ang": 9.8, "vectors_ang": [[-5.676, 5.676, 5.676], [5.676, -5.676, 5.676], [5.676, 5.676, -5.676]]}, "structure": {"method": "r²SCAN in VASP 6.6.1 (our patched build), on a k-mesh of 3×3×3, through Γ, with our own optimiser. PBEsol first relaxed 6 starts with no symmetry in a cell of 64 atoms: the dopant on its site, with its neighbours moved out or in, with a bond broken in either of two ways, and shaken. r²SCAN then relaxed the lowest few there, each with the symmetry that it nearly had, and the best once more with no symmetry and a bond stretched. The lowest, and up to three others that might be lower at this concentration, were then relaxed in this cell. A form with less symmetry is taken only if it's lower by about 0.03 eV. In r²SCAN, a dopant whose valence differs from the replaced atom's began with a moment, and unless one is given lost it, or was lower without it. A hybrid's own relaxation, which wasn't run, might trap a carrier that this leaves free.", "site": "Ge site, beside 4 Ge", "point_group": "-43m", "keeps_the_site's_symmetry": true, "dopant's_move_ang": 0.0, "bonds_ang": ["Ge 2.118", "Ge 2.118", "Ge 2.118", "Ge 2.118"], "the_replaced_atom's_bonds_ang": ["Ge 2.458", "Ge 2.458", "Ge 2.458", "Ge 2.458"], "atoms_near_the_dopant_ang": ["C 0.000 0.000 0.000", "Ge -1.223 1.223 1.223", "Ge -1.223 -1.223 -1.223", "Ge 1.223 -1.223 1.223", "Ge 1.223 1.223 -1.223", "Ge -0.017 2.775 -2.775", "Ge -2.775 2.775 -0.017", "Ge -2.775 0.017 -2.775", "Ge -0.017 -2.775 2.775", "Ge -2.775 -0.017 2.775", "Ge 2.775 2.775 0.017", "Ge 2.775 0.017 2.775", "Ge 0.017 2.775 2.775", "Ge 0.017 -2.775 -2.775", "Ge 2.775 -0.017 -2.775", "Ge 2.775 -2.775 -0.017", "Ge -2.775 -2.775 0.017"]}, "lattice_strain": {"method": "r²SCAN in VASP 6.6.1 (our patched build): the doped cell's stress, less the undoped cell's and corrected for the plane waves' cutoff and the forces left on its atoms, over the host's stiffness. This is the strain that would free the cell, to first order, averaged over the dopant's orientations. It includes the free carriers' own effect. The bands below are at the undoped lattice, and the gap's further change is the undoped host's under this strain, in r²SCAN.", "known_error": "Against measured lattices, for 17 dopants in Si, Ge, diamond, GaAs, GaSb and two oxides, the median error in the strain over the dopants' density was 0.25 Å³, or 9%, with every sign right, which passed our check. In those oxides, Nb's in SrTiO₃ was 1% too large, and Sn's in In₂O₃ 37% too small. It has no layered host.", "mean_linear_strain_percent": -1.157, "linear_strain_over_the_dopants'_density_ang3": -8.47, "gap's_further_change_eV": 0.118}, "bands": {"method": "Each method is a self-consistent run in VASP 6.6.1 (our patched build) on the structure above, with a Gaussian smearing of 0.08 eV and no spin–orbit coupling. Our own script unfolds its orbitals by projecting them on the host's Bloch states. A doped cell's band edge is where most of the weight of the host's edge state has gone, so the dopant's own states may lie in the gap beyond it. Where the dopant splits degenerate states, an edge or valley is the mean of those that fold onto one k-point of the cell. Changes are from the same cell with no dopant, and an edge's own shift is against the mean potential at the cores of the host's atoms beyond the dopant's neighbours. A share on an atom is that of the weight within all the atoms' spheres. Carriers count as free where over half of their orbital (or 35%, if that gives a whole number of them) lies on the host's few states nearest the edge, or nearly all on its nearest dozen, and the edge itself holds some. Two filled orbitals that share one such state evenly count as one. The plane waves reach 430 eV, with the PAW files C_GW and Ge_GW. The array folds host states near the conduction edge onto each other, and the dopant's self-consistent potential mixes them. The scattering potential is the root-mean-square matrix element between those that first become nearly level, about 0.03 eV from the edge and 1.11 Å⁻¹ apart, times the cell's volume. Where a second band is nearly level at the same wavevector, the mean includes the element with it too, which may be zero by symmetry. In the Born approximation the rate of scattering between them goes as its square. It isn't a mobility, and says nothing of scattering between other states. It's left out where the dopant mixes them strongly with further levels.", "known_error": "It missed our check on the differences between one host's dopants. In our tests on F in ZnO and Al in Si, a cutoff of 620 eV with finer grids moved the meta-GGAs' change of gap, Fermi level and mass by at most 1%. For Al in 54 atoms of Si, a finer k-mesh moved HSE06's by 3%, 1% and under 1%. The array's shape matters. For 147 dopants in two shapes of cell, scaled to one concentration, r²SCAN's change of gap differed by a median of 0.012 eV (28% of it), and for one in ten by over 0.04 eV, or more than its own size.", "HSE06, a screened hybrid": {"k_mesh": "2×2×2, shifted off Γ", "spin": "It was run without spin.", "outcome": "It gives no free carriers.", "undoped_gap_eV": 0.733, "gap_change_eV": -0.119, "conduction_edge": {"shift_eV": -0.158, "weight_kept_percent": 91, "on_the_dopant_percent": 2.3, "split_between": [{"shift_eV": -0.463, "weight_percent": 22}, {"shift_eV": -0.063, "weight_percent": 69}]}, "valence_edge": {"shift_eV": -0.039, "weight_kept_percent": 93, "on_the_dopant_percent": 2.4}, "gap_between_the_cell's_filled_and_empty_bands_at_the_k_points_run_eV": 0.193, "next_valleys": [{"band": "conduction", "at": "Γ", "from_the_edge_when_undoped_eV": -0.047, "change_eV": -0.374}, {"band": "conduction", "at": "0.81 of the way from Γ to X", "from_the_edge_when_undoped_eV": 0.323, "change_eV": 0.118}], "conduction_band_at_the_level_that_one_electron_for_each_dopant_would_reach": {"slope_over_the_undoped_band's": 0.94, "at_each_pair_of_k_points": [0.92, 0.94, 0.94, 0.94], "with_only_the_seven_nearest_put_down_to_the_array": 0.91, "with_the_array's_own_slowing": 0.8, "weight_kept_percent": 80, "on_the_dopant_percent": 5.0, "mostly_in_its_shell": "s", "on_the_replaced_atom_when_undoped_percent": 3.1}, "scattering_potential_for_electrons_eV_ang3": 72.0, "notes": ["The cell's own gap is narrower than that between these edges, since other states lie between them.", "In this method the undoped conduction band has another state 0.03 eV further into the gap than the edge that is followed, and so a narrower gap than is given."]}, "r²SCAN, a meta-GGA": {"k_mesh": "6×6×6, shifted off Γ", "spin": "It was run without spin.", "outcome": "It adds no carriers of its own, but the cell has no gap, and so is a semimetal.", "undoped_gap_eV": 0.448, "gap_change_eV": -0.12, "conduction_edge": {"shift_eV": -0.166, "weight_kept_percent": 90, "on_the_dopant_percent": 2.5, "split_between": [{"shift_eV": -0.475, "weight_percent": 22}, {"shift_eV": -0.068, "weight_percent": 69}]}, "valence_edge": {"shift_eV": -0.046, "weight_kept_percent": 93, "on_the_dopant_percent": 2.6}, "gap_between_the_cell's_filled_and_empty_bands_at_the_k_points_run_eV": 0.0, "next_valleys": [{"band": "conduction", "at": "Γ", "from_the_edge_when_undoped_eV": -0.061, "change_eV": -0.374}, {"band": "conduction", "at": "0.81 of the way from Γ to X", "from_the_edge_when_undoped_eV": 0.346, "change_eV": 0.115}], "conduction_band_at_the_level_that_one_electron_for_each_dopant_would_reach": {"slope_over_the_undoped_band's": 0.93, "at_each_pair_of_k_points": [0.9, 0.94, 0.93, 0.94], "with_only_the_seven_nearest_put_down_to_the_array": 0.89, "with_the_array's_own_slowing": 0.77, "weight_kept_percent": 75, "on_the_dopant_percent": 5.7, "mostly_in_its_shell": "s", "on_the_replaced_atom_when_undoped_percent": 3.1}, "scattering_potential_for_electrons_eV_ang3": 73.0, "notes": ["The cell's own gap is narrower than that between these edges, since other states lie between them.", "In this method the undoped conduction band has another state 0.06 eV further into the gap than the edge that is followed, and so a narrower gap than is given."]}, "TASK, a meta-GGA made for band gaps": {"k_mesh": "6×6×6, shifted off Γ", "spin": "It was run without spin.", "outcome": "It gives no free carriers.", "undoped_gap_eV": 0.786, "gap_change_eV": -0.151, "conduction_edge": {"shift_eV": -0.197, "weight_kept_percent": 89, "on_the_dopant_percent": 2.7, "split_between": [{"shift_eV": -0.522, "weight_percent": 22}, {"shift_eV": -0.093, "weight_percent": 67}, {"shift_eV": 0.891, "weight_percent": 8}]}, "valence_edge": {"shift_eV": -0.046, "weight_kept_percent": 93, "on_the_dopant_percent": 2.6}, "gap_between_the_cell's_filled_and_empty_bands_at_the_k_points_run_eV": 0.145, "next_valleys": [{"band": "conduction", "at": "Γ", "from_the_edge_when_undoped_eV": -0.077, "change_eV": -0.413}, {"band": "conduction", "at": "0.81 of the way from Γ to X", "from_the_edge_when_undoped_eV": 0.439, "change_eV": 0.115}], "conduction_band_at_the_level_that_one_electron_for_each_dopant_would_reach": {"slope_over_the_undoped_band's": 0.93, "at_each_pair_of_k_points": [0.91, 0.93, 0.94], "with_only_the_seven_nearest_put_down_to_the_array": 0.88, "with_the_array's_own_slowing": 0.74, "weight_kept_percent": 71, "on_the_dopant_percent": 6.3, "mostly_in_its_shell": "s", "on_the_replaced_atom_when_undoped_percent": 3.1}, "scattering_potential_for_electrons_eV_ang3": 78.0, "notes": ["The cell's own gap is narrower than that between these edges, since other states lie between them.", "In this method the undoped conduction band has another state 0.08 eV further into the gap than the edge that is followed, and so a narrower gap than is given."]}, "LAK, a meta-GGA made for gaps and bonding": {"k_mesh": "6×6×6, shifted off Γ", "spin": "It was run without spin.", "outcome": "It gives no free carriers.", "undoped_gap_eV": 0.754, "gap_change_eV": -0.132, "conduction_edge": {"shift_eV": -0.17, "weight_kept_percent": 89, "on_the_dopant_percent": 2.5, "split_between": [{"shift_eV": -0.498, "weight_percent": 22}, {"shift_eV": -0.067, "weight_percent": 68}, {"shift_eV": 0.771, "weight_percent": 8}]}, "valence_edge": {"shift_eV": -0.038, "weight_kept_percent": 93, "on_the_dopant_percent": 2.4}, "gap_between_the_cell's_filled_and_empty_bands_at_the_k_points_run_eV": 0.233, "next_valleys": [{"band": "conduction", "at": "Γ", "from_the_edge_when_undoped_eV": 0.032, "change_eV": -0.421}, {"band": "conduction", "at": "0.81 of the way from Γ to X", "from_the_edge_when_undoped_eV": 0.301, "change_eV": 0.119}], "conduction_band_at_the_level_that_one_electron_for_each_dopant_would_reach": {"slope_over_the_undoped_band's": 0.93, "at_each_pair_of_k_points": [0.9, 0.93, 0.93, 0.94], "with_only_the_seven_nearest_put_down_to_the_array": 0.88, "with_the_array's_own_slowing": 0.73, "weight_kept_percent": 71, "on_the_dopant_percent": 6.3, "mostly_in_its_shell": "s", "on_the_replaced_atom_when_undoped_percent": 3.1}, "scattering_potential_for_electrons_eV_ang3": 78.0, "notes": ["The cell's own gap is narrower than that between these edges, since other states lie between them."]}, "agreement": "The methods agree on the number of free carriers. At the undoped lattice the gap narrows in HSE06, r²SCAN, TASK and LAK."}, "run_times": ["PBEsol relaxation of a doped cell in VASP, 6 runs (64 atoms): 217 to 432 s each on 8 vCPUs (AMD EPYC).", "r²SCAN relaxation of a doped cell in VASP (64 atoms): 347 s on 16 vCPUs (AMD EPYC).", "r²SCAN relaxation of a doped cell in VASP (64 atoms): 1,123 s on 32 vCPUs (AMD EPYC).", "r²SCAN relaxation of a doped cell in VASP (32 atoms): 270 s on 8 vCPUs (Intel Xeon).", "r²SCAN stress of the doped cell in VASP (32 atoms): 927 s on 8 vCPUs (AMD EPYC).", "r²SCAN stress of the undoped cell in VASP (32 atoms): 746 s on 8 vCPUs (AMD EPYC).", "r²SCAN bands of the doped cell in VASP (32 atoms): 310 s on 16 vCPUs (AMD EPYC).", "r²SCAN bands of the undoped cell in VASP (32 atoms): 317 s on 16 vCPUs (AMD EPYC).", "TASK bands of the doped cell in VASP (32 atoms): 429 s on 16 vCPUs (AMD EPYC).", "TASK bands of the undoped cell in VASP (32 atoms): 366 s on 16 vCPUs (AMD EPYC).", "LAK bands of the doped cell in VASP (32 atoms): 348 s on 16 vCPUs (AMD EPYC).", "LAK bands of the undoped cell in VASP (32 atoms): 464 s on 16 vCPUs (AMD EPYC).", "HSE06 bands of the doped cell in VASP (32 atoms): 604 s on 32 vCPUs (AMD EPYC).", "HSE06 bands of the undoped cell in VASP (32 atoms): 418 s on 32 vCPUs (AMD EPYC)."]}